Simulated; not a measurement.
{"formula": "Y3NiIr", "space_group": "C2/m", "property": "Mössbauer parameters", "of": {"nucleus": "193Ir"}, "method": {"name": "r²SCAN", "program": "dft", "known_error": "These runs use's own PAW data, which differ from the ground state's."}, "notes": ["Spin–orbit coupling is left out, which can move the gradients at and beside Ir. In our tests it moved some heavy elements' by next to nothing, and Bi's in Bi₂Se₃ by over half."], "values": {"sites": {"Ir": {"isomer_shift_mm_per_s": 2.46, "quadrupole_splitting_mm_per_s": 2.95, "Vzz_1e21_V_per_m2": 18.4, "asymmetry": 0.48, "Vzz_axis": "along b"}}}, "structure": {"cell": {"a": 13.368, "b": 3.94, "c": 9.239, "beta": 108.33}, "sites": [["Y", "4i", 0.1028, 0, 0.1827], ["Y", "4i", 0.3603, 0, 0.1235], ["Y", "4i", 0.3662, 0, 0.4983], ["Ni", "4i", 0.0328, 0, 0.6398], ["Ir", "4i", 0.2427, 0, 0.7445]], "relaxed_in": "r²SCAN", "starting_structure": "a calculated one, made by putting other elements into a structure from the Materials Project or the Crystallography Open Database and relaxing it with the learned potential PET-OMat"}, "ground_state": {"method": "r²SCAN", "program": "dft", "energy_above_hull_meV_per_atom": 32, "magnetic_order": "none"}, "notes_on_the_results": {"notes": ["The parameters are for atoms at rest. Velocities are for the γ ray of 73 keV. The splitting has the sign of eQVzz, for the ground level's tabulated quadrupole moment Q of +751 mb (Stone, IAEA, INDC(NDS)-0833, 2021).", "By Löwdin's projections in the DFT code, Ir's d orbitals hold 8.20 electrons, and dxy + dx²−y² − (dxz + dyz)/2 − dz² is −0.03, with z along the axis of Vzz. These counts move charge from anions to cations, so they compare only between sites with like neighbours, and to about 0.03 electron. A positive imbalance makes Vzz more positive, but uneven p orbitals, which aren't counted, often outweigh it.", "The isomer shift is against Ir metal, from the density at the nucleus by a straight line that is fitted to the measured shifts of 7 sites. So few sites make the known error itself unsure, and five of them are complex ions, which we calculated in salts of our own choice."]}, "run_times": {"this_property": ["r²SCAN single point with electric field gradients (10 atoms, 2,187 k-points): 1.9 min on 16 vCPUs (Intel Xeon).", "r²SCAN single point with electric field gradients on a coarser k-mesh as a check (10 atoms, 972 k-points): 2.3 min on 4 vCPUs (Intel Xeon).", "r²SCAN single point (10 atoms, 480 k-points): 21 s on 16 vCPUs (AMD EPYC).", "Together these used 45 vCPU-minutes."]}}